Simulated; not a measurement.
{"formula": "La8Ir4Au", "space_group": "R-3m", "property": "plasma frequency and Fermi velocity", "method": {"name": "r²SCAN", "program": "The DFT code and BoltzTraP2 26.3.1", "known_error": "In our tests on 28 metals, its plasma frequencies missed the measured ones by 13% in the median and were mostly too high, most of all in the magnets Fe and FeSn, at 1.7 and 2.6 times the measured."}, "notes": ["BoltzTraP2 interpolated the bands from 8672 irreducible k-points. The sums over the Fermi surface are at 300 K, without spin–orbit coupling. The plasma frequency is Drude's, unscreened. All electrons are taken to have one mean free path λ, which isn't calculated. Correlations that make electrons heavier are left out."], "values": {"plasma_frequency_eV": 2.47, "rms_fermi_velocity_1e5_m_per_s": 2.95, "resistivity_times_mean_free_path_1e-16_ohm_m2": 26.4, "lowest_plasma_frequency_eV": 2.15, "highest_plasma_frequency_eV": 2.62, "resistivity_times_mean_free_path_along_best_axis_1e-16_ohm_m2": 24.3, "resistivity_times_mean_free_path_along_worst_axis_1e-16_ohm_m2": 31.7}, "structure": {"cell": {"a": 8.502, "c": 20.875}, "sites": [["La", "6c", 0, 0, 0.2616], ["La", "18h", 0.1655, 0.8345, 0.5943], ["Ir", "3a", 0, 0, 0], ["Ir", "9e", 0.5, 0, 0], ["Au", "3b", 0, 0, 0.5]], "relaxed_in": "r²SCAN", "starting_structure": "a calculated one from the Alexandria database"}, "ground_state": {"method": "r²SCAN", "program": "dft", "energy_above_hull_meV_per_atom": 24, "magnetic_order": "none"}, "notes_on_the_results": {"notes": ["The plasma frequency is 2.62 eV in the ab plane and 2.15 along c, with a root mean square of 2.47. On their own k-mesh, these sums have 0.90 states per eV and atom at the Fermi level.", "The resistivity times λ is 24.3 × 10⁻¹⁶ Ω m² in the ab plane and 31.7 along c, with a harmonic mean of 26.4."]}, "run_times": {"this_property": ["r²SCAN single point with band energies, 24 runs (13 atoms, 5×5×5 k-mesh): from 20 s (bands at 65 k-points) to 1.9 min (bands at 964 k-points) on 16 vCPUs (AMD EPYC), summing to 26 min.", "BoltzTraP2, band interpolation and Boltzmann transport, 6 runs (13 atoms, 8 bands): from 3 s (32 irreducible k-points) to 74 s (3,009 irreducible k-points) on 4 vCPUs (AMD EPYC), summing to 96 s.", "BoltzTraP2, band interpolation and Boltzmann transport (13 atoms, 8 bands, 8,672 irreducible k-points): 5.8 min on 32 vCPUs (AMD EPYC).", "Together these used 10 vCPU-hours."]}}